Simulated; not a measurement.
{"property": "core-level binding energies and their shifts (XPS)", "surface": "Mo(110), with half a layer of O in threefold hollows (2×1)", "species": "HfBr4 (hafnium tetrabromide), adsorbed whole. Its Hf is bonded to 2 O of the surface; 1 of its Br is bonded to 1 Mo of the surface; 2 of its Br are each bonded to 2 Mo of the surface.", "structure_from": "r²SCAN+rVV10 in our DFT code relaxed it, after a search with a learned potential. It's the lowest structure found in which the adsorbate stays whole, and its reactions, which may lead lower, weren't searched for. In that functional it lies at -3.19 eV from the clean slab and the free adsorbate.", "series": ["Core levels after adsorption of compounds of Hf on Mo(110), with half a layer of O in threefold hollows (2×1), changing the ligands", "Core levels after adsorption of HfBr4 on metals with adsorbed O, changing the metal, with its usual cover of O", "Core levels after adsorption of HfBr4 on the metals, nitrides and oxides that meet in selective deposition, changing the surface"], "slab": "The slab was cut from the bulk crystal, with 4 atomic layers. The lowest 2 are held at the bulk's places. Here its cell has 64 Mo, 8 O, Hf and 4 Br in all, on 1.12 nm², which makes 0.89 of the added species per nm². The pattern of O is borrowed from W(110).", "definition": "A binding energy is the energy that takes one electron out of that atom's core shell, with the other electrons relaxed and the nuclei held, as in the main line of an X-ray photoelectron spectrum (XPS). It counts from the Fermi level. For a shift from a gas, the clean face's work function is added. A shift is this line less the other, so that a positive one is a higher binding energy. Its initial-state part is the change in the depth of the shell's Kohn–Sham level without a hole, and its final-state part is the rest, which is negative where the hole is better screened. Satellites, multiplets and vibrations are left out.", "method": "Plane-wave PAW DFT in VASP 6.6.1, in r²SCAN, RPBE and PBEsol, all on that one structure, with a cutoff of 450 eV, real-space projectors, Gaussian smearing of 0.15 eV, a Γ-centred 3×3 mesh, and the Coulomb kernel cut off across the vacuum. The PAW files are Mo_sv, O, Hf_sv_GW and Br_GW. Each energy is the difference of two self-consistent total energies, with and without the hole (ΔSCF). The hole is spherical and has no spin, and the rest of the core is frozen. The runs have no spin. The electron goes to the Fermi level. Our own classical correction, for a charge and its mirror image with the calculated dipole, takes out the repulsion of the hole's periodic images. Charges are Bader's, from critic2, and count the hole's own. They're only a rough guide to a shift, since a hole makes its atom's basin swell, and the border between two atoms of one element moves easily. So a species' gain of Bader electrons overstates what the hole draws from the slab, most of all where its atom is bonded to the surface. A bond here is a distance within about 0.4 Å of the sum of two covalent radii.", "scale": "The calculation gives only differences, so each functional is made to match one measured line of each element, which no shift depends on: Hf 4f7/2 at 14.2 eV from the Fermi level in hafnium (as given by the X-Ray Data Booklet); Br 3d5/2 at 77.36 eV in HBr gas (as given by Beach, 1985); Mo 3d5/2 at 227.9 eV from the Fermi level in molybdenum (as given by the X-Ray Data Booklet); O 1s at 539.9 eV in H2O gas (as given by Ozaki et al., 2016).", "known_errors": "Our lab check was on faces of metals, clean and with atoms or small molecules. r²SCAN missed 19 measured shifts of the substrate's own top atoms by 0.07 eV on average, or 20% of their mean size (RPBE by 0.06 eV and PBEsol by 0.06 eV), and by 0.1 at most, and had the right sign in 15 of the 15 of 0.2 eV or more. It missed 34 binding energies by 0.20 eV on average, or 0.05% (RPBE by 0.26 eV and PBEsol by 0.27 eV), and by 0.7 at most. In a change of those from one species or surface to another it missed by 0.29 eV, or 23% of the changes' mean size. That met our own marks. It had no case like this one, with such a species on this sort of substrate, so these values' errors may be larger. A transition metal's own line in a compound is less sure: r²SCAN missed 6 measured shifts of Ti, Cr, Fe and Co between gases by 0.45 eV on average, or 18% (HSE06 by 0.30 eV). The scale of Hf is set in a metallic crystal, and carries over to other materials less well. On such scales r²SCAN's binding energies of gases were off from measurements by -0.1 to +0.1 eV for Sn, -1.2 to -0.3 eV for Ti, -1.1 to -0.3 eV for Cr, +0.3 to +0.4 eV for Fe and +0.2 to +0.9 eV for Co (at most 0.3%), and no other element was tested. A distance between such a line and another element's has that error too, and shifts between like compounds should be surer. On the molecules by which we chose the PAW files, r²SCAN's shifts differed on average from those of all-electron PySCF, whose whole core relaxes, by 0.04 eV for Hf (2%; 3 molecules; 0.25 eV in the final-state part alone), 0.08 eV for Br (3%; 4 molecules; 0.01 eV in the final-state part alone), 0.17 eV for Mo (3%; 4 molecules; 0.04 eV in the final-state part alone) and 0.03 eV for O (2%; 8 molecules; 0.05 eV in the final-state part alone). In tests on Al, Cu or Ru, a line moved by 0.02 eV on average and 0.07 at most with the holes twice as far apart, at the same coverage (6 holes, in PBEsol); by 0.01 eV on average and 0.02 at most with a finer k-mesh (6 holes, in PBEsol); by 0.04 eV on average and 0.14 at most with a cutoff of 600 eV and exact projectors (6 holes, in r²SCAN). At the top of a tall species the holes' distance moved one by 0.11 eV. No thicker slab of a metal was tested. No shift of a surface species from a free molecule was checked against measurements, and such a one also has the error of the face's vacuum level. The lines are for this coverage, and include the field of the species in the other cells. In three PBEsol tests outside metals, a quarter of the coverage moved a line by 0.14 to 0.37 eV, or 14 to 27% of the species' change to the vacuum level. A line also depends on its structure: bonds 0.02 Å shorter moved one molecule's Hf 4f by 0.22 eV.", "doubts_on_the_structure": ["It counts as whole, but has 1 Br–Hf bond stretched by over 18%, and so has gone part of the way to a reaction."], "substrate": {"about": "Its own lines are of a hole in a supercell of 64 atoms of the bulk crystal, at the slab's calculated lattice. The scales' crystals have lattices of their own, so even a pure metal's line can differ a little from the one that sets its scale.", "binding_energy_eV": {"Mo 3d5/2": {"r²SCAN": 227.9, "RPBE": 227.9, "PBEsol": 227.9}}, "clean_face's_work_function_eV": {"r²SCAN": 5.09, "RPBE": 4.9, "PBEsol": 5.16}, "work_function_with_the_species_in_r²SCAN_eV": 5.24}, "lines": [{"line": "Hf 4f7/2", "atom": "Hf1", "which_is": "Hf in HfBr4, bonded to 4 Br, and to 2 O of the surface", "atoms_like_it_with_itself": 1, "bond_lengths_ang": {"Br": [2.49, 2.66, 2.74, 2.96], "surface O": [2.01, 2.02]}, "height_over_the_clean_face's_outermost_heavy_atom_ang": 1.5, "binding_energy_eV": {"r²SCAN": 16.34, "RPBE": 16.14, "PBEsol": 16.05}, "shifts": [{"from": "free HfBr4's Hf bonded to 4 Br", "eV": {"r²SCAN": -2.45, "RPBE": -2.43, "PBEsol": -2.29}, "initial-state_part_in_r²SCAN_eV": -0.06, "final-state_part_in_r²SCAN_eV": -2.39}], "in_r²SCAN": {"bader_charge_without_and_with_the_hole_e": [2.26, 2.04], "species'_gain_of_bader_electrons_with_the_hole": 1.0, "correction_for_the_hole's_images_already_included_eV": 0.0}}, {"line": "Br 3d5/2", "atom": "Br2", "which_is": "Br in HfBr4, bonded to Hf, and to 2 Mo of the surface", "atoms_like_it_with_itself": 2, "bond_lengths_ang": {"Hf": [2.96], "surface Mo": [2.73, 2.91]}, "height_over_the_clean_face's_outermost_heavy_atom_ang": 1.3, "binding_energy_eV": {"r²SCAN": 68.95, "RPBE": 69.03, "PBEsol": 69.03}, "shifts": [{"from": "free HfBr4's Br bonded to Hf", "eV": {"r²SCAN": -2.13, "RPBE": -2.16, "PBEsol": -2.0}, "initial-state_part_in_r²SCAN_eV": 0.38, "final-state_part_in_r²SCAN_eV": -2.51}], "in_r²SCAN": {"bader_charge_without_and_with_the_hole_e": [-0.53, 0.01], "species'_gain_of_bader_electrons_with_the_hole": 0.55, "range_of_the_like_atoms'_initial-state_shifts_from_this_one_eV": [0.0, 0.25], "correction_for_the_hole's_images_already_included_eV": -0.01}}, {"line": "Br 3d5/2", "atom": "Br3", "which_is": "Br in HfBr4, bonded to Hf, and to Mo of the surface", "atoms_like_it_with_itself": 1, "bond_lengths_ang": {"Hf": [2.66], "surface Mo": [2.73]}, "height_over_the_clean_face's_outermost_heavy_atom_ang": 1.6, "binding_energy_eV": {"r²SCAN": 69.15, "RPBE": 69.22, "PBEsol": 69.21}, "shifts": [{"from": "free HfBr4's Br bonded to Hf", "eV": {"r²SCAN": -1.93, "RPBE": -1.97, "PBEsol": -1.81}, "initial-state_part_in_r²SCAN_eV": 0.46, "final-state_part_in_r²SCAN_eV": -2.39}], "in_r²SCAN": {"bader_charge_without_and_with_the_hole_e": [-0.54, 0.01], "species'_gain_of_bader_electrons_with_the_hole": 0.57, "correction_for_the_hole's_images_already_included_eV": -0.02}}, {"line": "Br 3d5/2", "atom": "Br4", "which_is": "Br in HfBr4, bonded to Hf", "atoms_like_it_with_itself": 1, "bond_lengths_ang": {"Hf": [2.49]}, "height_over_the_clean_face's_outermost_heavy_atom_ang": 3.9, "binding_energy_eV": {"r²SCAN": 68.99, "RPBE": 69.09, "PBEsol": 69.05}, "shifts": [{"from": "free HfBr4's Br bonded to Hf", "eV": {"r²SCAN": -2.09, "RPBE": -2.1, "PBEsol": -1.98}, "initial-state_part_in_r²SCAN_eV": -0.42, "final-state_part_in_r²SCAN_eV": -1.67}], "in_r²SCAN": {"bader_charge_without_and_with_the_hole_e": [-0.58, 0.06], "species'_gain_of_bader_electrons_with_the_hole": 0.7, "correction_for_the_hole's_images_already_included_eV": -0.19}}, {"line": "Mo 3d5/2", "atom": "Mo5", "which_is": "surface Mo bonded to O and 10 Mo, and to Br of the species", "atoms_like_it_with_itself": 3, "bond_lengths_ang": {"O": [2.21], "Mo": "2.58 to 3.28", "species Br": [2.73]}, "height_over_the_clean_face's_outermost_heavy_atom_ang": -1.0, "binding_energy_eV": {"r²SCAN": 228.06, "RPBE": 228.01, "PBEsol": 228.02}, "shifts": [{"from": "the substrate's own line", "eV": {"r²SCAN": 0.16, "RPBE": 0.12, "PBEsol": 0.13}, "initial-state_part_in_r²SCAN_eV": 0.32, "final-state_part_in_r²SCAN_eV": -0.16}], "in_r²SCAN": {"bader_charge_without_and_with_the_hole_e": [0.37, -0.07], "range_of_the_like_atoms'_initial-state_shifts_from_this_one_eV": [-0.22, 0.09], "correction_for_the_hole's_images_already_included_eV": 0.0}}, {"line": "O 1s", "atom": "O6", "which_is": "surface O bonded to 3 Mo, and to Hf of the species", "atoms_like_it_with_itself": 2, "bond_lengths_ang": {"Mo": [2.04, 2.17, 2.21], "species Hf": [2.01]}, "height_over_the_clean_face's_outermost_heavy_atom_ang": 0.1, "binding_energy_eV": {"r²SCAN": 530.97, "RPBE": 531.0, "PBEsol": 531.24}, "in_r²SCAN": {"bader_charge_without_and_with_the_hole_e": [-1.21, -0.81], "range_of_the_like_atoms'_initial-state_shifts_from_this_one_eV": [0.0, 0.17], "correction_for_the_hole's_images_already_included_eV": 0.0}}, {"line": "Mo 3d5/2", "atom": "Mo7", "which_is": "surface Mo bonded to 2 O and 10 Mo, and to Br of the species", "atoms_like_it_with_itself": 2, "bond_lengths_ang": {"O": [2.07, 2.17], "Mo": "2.56 to 3.26", "species Br": [2.91]}, "height_over_the_clean_face's_outermost_heavy_atom_ang": -1.2, "binding_energy_eV": {"r²SCAN": 228.27, "RPBE": 228.23, "PBEsol": 228.23}, "shifts": [{"from": "the substrate's own line", "eV": {"r²SCAN": 0.38, "RPBE": 0.33, "PBEsol": 0.33}, "initial-state_part_in_r²SCAN_eV": 0.44, "final-state_part_in_r²SCAN_eV": -0.06}], "in_r²SCAN": {"bader_charge_without_and_with_the_hole_e": [0.5, 0.05], "correction_for_the_hole's_images_already_included_eV": 0.0}}], "agreement_of_the_functionals": {"shifts_whose_sign_they_agree_on": 6, "shifts_whose_sign_they_disagree_on": 0, "their_mean_span": "0.11 eV, or 7% of the shifts' mean size"}, "clean_face's_top_atoms'_binding_energies_in_r²SCAN_eV": ["O bonded to 3 Mo, 0.0 Å deep: 530.12", "Mo bonded to 2 O and 10 Mo, 1.1 Å deep: 228.29", "Mo bonded to O and 10 Mo, 1.2 Å deep: 228.05", "Mo bonded to 14 Mo, 3.4 Å deep: 228.01"], "structure": {"about": "In Å, with z along the outward normal. The atoms with lines are numbered, and the rest of the species and the slab's nearest atoms follow.", "cell_ang": [[10.891, 0.0, 0.0], [-3.63, 10.268, 0.0], [0.0, 0.0, 22.0]], "atoms": ["Hf1 0.00 0.00 0.00", "Br2 2.80 0.97 -0.13", "Br3 -1.32 -2.31 0.10", "Br4 0.24 0.34 2.46", "Mo5 -0.64 -1.98 -2.52", "O6 1.01 -1.13 -1.33", "Mo7 1.42 0.55 -2.65", "Br -2.53 1.05 -0.12", "O 0.08 1.48 -1.37", "Mo 2.28 -2.08 -2.61", "Mo 3.98 0.57 -2.56", "Mo -3.22 -2.08 -2.60", "Mo 0.44 -0.72 -4.79", "O 1.76 -3.70 -1.48", "Mo 2.27 1.84 -4.86", "Mo -1.51 0.60 -2.64", "Mo 0.44 3.09 -2.64", "Mo 0.34 -4.53 -2.65", "Mo -1.38 -3.29 -4.84", "Mo -4.08 0.51 -2.61", "O -5.43 1.49 -1.47", "Mo 3.16 -0.73 -4.86", "Mo -2.27 -0.74 -4.84", "Mo -2.26 -4.63 -2.60", "Mo 3.06 3.22 -2.67", "Mo -0.45 1.84 -4.81", "O -3.74 -3.72 -1.49", "Mo 1.34 -3.28 -4.79", "Mo 1.24 -7.07 -2.66", "O -4.63 -1.15 -1.49"]}, "run_times": ["the ground state of a slab in VASP, in PBEsol and then RPBE and then r²SCAN (77 atoms): 3,184 s on 16 vCPUs (AMD EPYC).", "a core hole of a slab in VASP, in PBEsol and then RPBE and then r²SCAN, 7 runs (77 atoms): 2,136 to 5,903 s each on 16 vCPUs (AMD EPYC, Intel Xeon)."]}